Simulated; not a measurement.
{"formula": "Ba4MgSi2N6", "space_group": "Fddd", "property": "point defect", "of": {"defect": "Ba vacancy", "site": ["Ba", "16g", 0.125, 0.125, 0.4749]}, "method": {"name": "HSE06 supercell at one k-point, with the atoms held where r²SCAN left them after a search in PBEsol, and corrected for its size", "program": "VASP 6.6.1, with our DFT code for the band gap and the permittivities, and pydefect 0.10.1 for the correction", "known_error": "This sort of defect wasn't checked systematically, but donors' levels deeper than 0.1 eV were 0.3 eV from measured ones on average, and anion vacancies' 0.5 eV; it binds localised holes less deeply than our study in r²SCAN, by up to 2 eV in the widest gaps."}, "notes": ["At a charge of 0 or above, the vacancy's holes can bond the anions around it in many ways. So further starting structures brought those anions together, or moved one towards the empty site. The most promising new structures, if any, were also relaxed in r²SCAN, and count where it finds them clearly lower. A still lower one isn't ruled out.", "The remaining notes are on the crystal's structure and ground state.", "The gap in r²SCAN is typically 20 to 30% too narrow, by our tests."], "caution": "Some of these results are doubtful; see the notes after them.", "values": {"host_band_gap_eV": 2.56, "stable_charges": [0, -1, -2], "further_charges_may_be_stable": true, "transition_levels": [{"charges": "0/-1", "above_valence_band_eV": null, "below_conduction_band_eV": null}, {"charges": "-1/-2", "above_valence_band_eV": 0.57, "below_conduction_band_eV": 1.99}]}, "structure": {"origin_choice": 2, "cell": {"a": 7.89, "b": 11.363, "c": 20.414}, "sites": [["Ba", "16g", 0.125, 0.125, 0.2938], ["Ba", "16g", 0.125, 0.125, 0.4749], ["Mg", "8a", 0.125, 0.125, 0.125], ["Si", "16e", 0.4671, 0.125, 0.125], ["N", "16f", 0.125, 0.5099, 0.125], ["N", "32h", 0.0855, 0.3705, 0.4431]], "relaxed_in": "r²SCAN", "starting_structure": "a calculated one from the Materials Project"}, "ground_state": {"method": "r²SCAN", "program": "our DFT code", "energy_above_hull_meV_per_atom": 0, "magnetic_order": "none"}, "notes_on_the_results": {"notes": ["Charges from +2 to −2 were calculated, in a supercell of 78 atoms whose images lie 11.4 Å apart. There, at one mean-value k-point, away from Γ, VASP relaxed 27 defect structures with PBEsol, and then, with r²SCAN, the best at each charge that the defect held. A relaxation stops, often at its first step in the second functional, once it is predicted to gain under 4 meV more in the first or 8 meV in the second, and that gain is counted. One that runs out of steps may have up to 50 meV left. The size correction (after Kumagai and Oba) uses a static permittivity of 19 to 26 by axis. Of two sites it is on the one that is lowest at a charge of −2, by 0.71 eV in PBEsol. Its other charges were started only there, and on another site its levels may differ.", "VASP then ran HSE06 on two of the defect's structures and on the perfect cell, with the atoms held. Those are the states that were stable in r²SCAN or might become so, and the hybrid hasn't tested any other charge. The valence-band top is the perfect cell's highest level, moved by r²SCAN's step from its k-point to the true top, and the gap of 2.6 eV is HSE06's by our DFT code.", "As the Fermi level rises through the gap, the defect's charge goes from 0 to −1, then −2. (0/−1) isn't settled: at a charge of 0, a further hole may well be held like the one before it, but this method can't show by how much. (−1/−2) lies 0.57 eV above the valence-band top and 1.99 eV below the conduction-band bottom. It isn't known whether the defect can turn positive.", "Counting from the valence-band top, the study from r²SCAN's energies, in the same gap, has (0/−1) not settled; (−1/−2) at 0.71 eV. That study's energy at a charge of −1 isn't plain r²SCAN's, whose self-interaction tends to spread a carrier. The trapped hole's energy is taken from its orbital, as calculated in the same structure without that carrier.", "At a charge of −2, its 8 nearest N (at first 2.83 to 3.33 Å away) move about 0.1 Å outwards, and its 2 nearest Si (at first 3.31 Å away) move about 0.05 Å outwards. At a charge of −1, with one unpaired electron and 85% of the atoms' spin on two N, its 8 nearest N (at first 2.83 to 3.33 Å away) move about 0.1 Å outwards, and its 2 nearest Si (at first 3.31 Å away) move by under 0.05 Å on average.", "With self-interaction taken out, the study in r²SCAN traps a hole 0.71 eV from the valence-band top, at a charge of −1. Methods can differ by half an eV or more on such a carrier, even on one structure.", "The study in r²SCAN has these doubts, which the hybrid hasn't tested. With the Fermi level at the valence-band top, Mg on Ba's site and a distant vacancy of Mg together cost 1.0 eV less, so there this vacancy may turn into such a pair.", "HSE06 often makes so wide a gap too narrow, by a few tenths of an eV or, in the widest, by over 2 eV, so levels may lie further from one edge or both than is given, and one just inside the true gap may be missed."]}, "run_times": {"this_property": ["Our DFT code, r²SCAN single point (26 atoms, 24 k-points): 19 s on 4 vCPUs (AMD EPYC).", "Our DFT code, HSE06 single point with band energies (26 atoms, 24 k-points, bands at 3 k-points): 3.1 min on 16 vCPUs (AMD EPYC).", "Our DFT code, r²SCAN single point with band energies (26 atoms, 63 k-points, bands at 4 k-points): 8 s on 16 vCPUs (AMD EPYC).", "Our DFT code, r²SCAN DFPT Γ-point phonons, permittivity and Born charges with their ground state (26 atoms, 45 k-points, further k-points of its own for the field's response): 74 s on 16 vCPUs (AMD EPYC).", "pydefect, finite-size charge corrections, 29 runs: 2 to 8 s each on 4 vCPUs, summing to 89 s.", "Its runs, timed or not, include those on the perfect crystal, and the semilocal search for the defect's structures."]}}